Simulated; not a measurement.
{"formula": "BaAl4O7", "space_group": "Pnma", "property": "surface energy and band edges", "of": {"face": "(0 1 0)", "termination": "half a plane of BaO, with Al at 1.52 Å beneath it as cut"}, "method": {"name": "r²SCAN on a slab", "program": "dft"}, "notes": ["The cut leaves half of one plane on each side, and a face that ends in a whole plane can have very different values.", "The slab is bare and stoichiometric. A learned potential (PET-OMat) chose its cut and starting positions, from which r²SCAN relaxed it.", "The remaining notes are on the crystal's structure and ground state.", "The gap in r²SCAN is typically 20 to 30% too narrow, by our tests."], "caution": "Some of these results are doubtful; see the notes after them.", "values": {"surface_energy_J_per_m2": null, "ionisation_energy_eV": null, "electron_affinity_eV": null}, "structure": {"cell": {"a": 10.263, "b": 12.891, "c": 4.898}, "sites": [["Ba", "4c", 0.1663, 0.25, 0.2266], ["Al", "8d", 0.0922, 0.6319, 0.2937], ["Al", "8d", 0.1569, 0.0016, 0.7997], ["O", "4c", 0.3384, 0.25, 0.7082], ["O", "8d", 0.0693, 0.1162, 0.8025], ["O", "8d", 0.1097, 0.6134, 0.6454], ["O", "8d", 0.1899, 0.5312, 0.1453]], "relaxed_in": "r²SCAN", "starting_structure": "a calculated one from the Materials Project", "slab": {"atoms": 48, "thickness_A": 12.9, "surface_cell": {"a": 4.9, "b": 10.26, "gamma": 90.0}}}, "ground_state": {"method": "r²SCAN", "program": "dft", "energy_above_hull_meV_per_atom": 40, "magnetic_order": "none"}, "notes_on_the_results": {"notes": ["More than 3.5 Å below the face, neighbouring atoms move 1.0 Å against each other as the slab relaxes, so it may no longer be a piece of this crystal. So its figures are unreliable, and none is given as a value.", "The cut breaks 8.0 Ba–O (2.88 to 2.92 Å) and 4.0 Al–O (1.73 Å) bonds per nm², besides 8.0 Ba–O (3.39 to 3.45 Å) contacts, for the two new faces together.", "The remaining notes are on the crystal's structure and ground state.", "The crystal's relaxation began in space group Pmc2_1 with 48 atoms in the primitive cell, and ended within 0.03 Å of the higher symmetry of space group Pnma.", "Another structure of this formula, one built by analogy with a form of SrAl₄O₇, in space group C2/c, lies 23 meV per atom below the crystal."], "on_the_method": {"known_error": "None applies, since it gives no value."}}, "run_times": {"this_property": ["The learned potential PET-OMat, first guess at the structure, which DFT may not use (48 atoms): 11 s on 4 vCPUs (Intel Xeon).", "The learned potential PET-OMat, screening and relaxations of candidate slabs, 4 runs: from 4.3 min (at most 128 atoms, 1 face) to 26 min (at most 200 atoms, 10 faces) on 16 vCPUs, summing to 53 min.", "r²SCAN relaxation in a fixed cell, 9 runs (cell with vacuum): from 73 s (48 atoms, 8 k-points, 6 steps) to 2.3 h (240 atoms, 4 k-points, 18 steps) on 16 vCPUs, summing to 3.8 h.", "r²SCAN single point, 11 runs: from 9 s (48 atoms, 30 k-points) to 14 min (240 atoms, 4 k-points, cell with vacuum) on 16 vCPUs, summing to 25 min.", "r²SCAN single point, 4 runs (48 atoms): from 26 s (20 k-points) to 32 s (24 k-points) on 4 vCPUs (AMD EPYC), summing to 1.9 min.", "r²SCAN single point with band energies, 4 runs (cell with vacuum): from 5.1 min (96 atoms, 10 k-points, bands at 18 k-points) to 19 min (240 atoms, 4 k-points, bands at 12 k-points) on 16 vCPUs (AMD EPYC), summing to 36 min.", "r²SCAN single point with band energies, 2 runs (48 atoms, bands at 1 k-point): 22 s (8 k-points) and 35 s (12 k-points) on 4 vCPUs (AMD EPYC).", "HSE06 single point with band energies (48 atoms, 8 k-points, bands at 1 k-point): 2.8 min on 32 vCPUs (Intel Xeon).", "HSE06 single point, 2 runs (48 atoms, cell with vacuum): 2.8 min (3 k-points) and 13 min (6 k-points) on 16 vCPUs.", "Together these used 97 vCPU-hours.", "These runs were for 5 cuts of its faces together."]}}